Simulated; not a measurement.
{"formula": "NbPd6Sn", "space_group": "P4/mmm", "property": "electric field gradients and quadrupole couplings", "method": {"name": "r²SCAN", "program": "our DFT code", "known_error": "In our tests on 74 crystals, 83 quadrupole couplings of various elements lay typically 10% from the measured ones, and within 25% four times in five, though small ones can be far off."}, "notes": ["The gradients are for atoms at rest. Vzz is the tensor's principal value of largest size. A coupling is the size of eQVzz/h, for the isotope's tabulated quadrupole moment Q (Stone, IAEA, INDC(NDS)-0833, 2021). A site's number counts its element's sites in the structure's order.", "Spin–orbit coupling is left out, which can move the gradients at and beside Sn. In our tests it moved some heavy elements' by next to nothing, and Bi's in Bi₂Se₃ by over half."], "caution": "Some of these results are doubtful; see the notes after them.", "values": {"sites": {"Nb": {"Vzz_1e21_V_per_m2": 0.17, "asymmetry": 0.0, "Vzz_axis": "along c", "isotope": "93Nb", "quadrupole_coupling_size_MHz": 1.28, "highest_NQR_line_MHz": 0.213}, "Pd1": {"Vzz_1e21_V_per_m2": -9.0, "asymmetry": 0.0, "isotope": "105Pd", "quadrupole_coupling_size_MHz": 144, "highest_NQR_line_MHz": 43.1}, "Pd2": {"Vzz_1e21_V_per_m2": -8.15, "asymmetry": 0.0, "isotope": "105Pd", "quadrupole_coupling_size_MHz": 130, "highest_NQR_line_MHz": 39.0}, "Pd3": {"Vzz_1e21_V_per_m2": -8.05, "asymmetry": 0.22, "isotope": "105Pd", "quadrupole_coupling_size_MHz": 128, "highest_NQR_line_MHz": 38.2}, "Sn": {"Vzz_1e21_V_per_m2": -0.59, "asymmetry": 0.0}}}, "structure": {"cell": {"a": 3.965, "c": 7.97}, "sites": [["Nb", "1a", 0, 0, 0], ["Pd", "1c", 0.5, 0.5, 0], ["Pd", "1d", 0.5, 0.5, 0.5], ["Pd", "4i", 0, 0.5, 0.2392], ["Sn", "1b", 0, 0, 0.5]], "relaxed_in": "r²SCAN", "starting_structure": "a calculated one from the Alexandria database"}, "ground_state": {"method": "r²SCAN", "program": "our DFT code", "energy_above_hull_meV_per_atom": 21, "magnetic_order": "none"}, "notes_on_the_results": {"notes": ["At Nb, a coarser mesh of k-points changes the gradient by 7%.", "By Löwdin's projections, Nb's d orbitals hold 4.00 electrons, and dxy + dx²−y² − (dxz + dyz)/2 − dz² is +0.06, with z along the axis of Vzz. These counts move charge from anions to cations, so they compare only between sites with like neighbours, and to about 0.03 electron. A positive imbalance makes Vzz more positive, but uneven p orbitals, which aren't counted, often outweigh it.", "The gradient at Pd1, Pd2 and Pd3 is what is left of large parts that cancel. In our repeats of gradients over 0.3 × 10²¹ V/m² that passed our other checks, our DFT code's and VASP's sizes differed by over a quarter at 3 of 36 sites of Pd and 12 of 55 of Pt.", "At Pd1, Pd2, Pd3 and Sn, a coarser mesh of k-points may change the gradient by up to a quarter, or by 0.04 × 10²¹ V/m² where it is small."]}, "run_times": {"this_property": ["Our DFT code, r²SCAN single point with electric field gradients (8 atoms, 3,150 k-points): 13 s on 16 vCPUs (AMD EPYC).", "Our DFT code, r²SCAN single point with electric field gradients (8 atoms, 1,440 k-points): 25 s on 4 vCPUs (AMD EPYC).", "Our DFT code, r²SCAN single point (8 atoms, 810 k-points): 24 s on 4 vCPUs (AMD EPYC).", "Together these used 6.7 vCPU-minutes."]}}